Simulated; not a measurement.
{"formula": "MgSe2O5", "space_group": "Pbcn", "property": "point defect", "of": {"defect": "F on O's site", "site": ["O", "8d", 0.1912, 0.2086, 0.1572]}, "method": {"name": "DD-RSH-CAM supercell at one k-point, with the atoms held where r²SCAN left them after a search in PBEsol, and corrected for its size", "program": "VASP 6.6.1, with our DFT code for the band gap and the permittivities, and pydefect 0.10.1 for the correction", "known_error": "Seventeen donors' levels were 0.19 eV from measured ones on average, but the six deeper than 0.1 eV were 0.4 off and the worst 1.7."}, "notes": ["Charges from +1 to −1 were calculated, in a supercell of 128 atoms whose images lie 12.4 Å apart. There, at one mean-value k-point, away from Γ, VASP relaxed twelve defect structures with PBEsol, and then, with r²SCAN, the best at each charge that the defect held. A relaxation stops, often at its first step in the second functional, once it is predicted to gain under 4 meV more in the first or 8 meV in the second, and that gain is counted. One that runs out of steps may have up to 50 meV left. The size correction (after Kumagai and Oba) uses a static permittivity of 6.8 to 11.4 by axis. Of three sites it is on the one that is lowest at a charge of +1, by 0.01 and 0.14 eV in PBEsol. Its other charges were started only there, and on another site its levels may differ.", "Only the nearest neighbours are listed, so longer bonds may be left out.", "In our tests on nine oxides of Zn, Cd or main-group metals, DD-RSH-CAM's gap was always wider than the measured one, by 0.7 eV on average. So this gap may be too wide, and levels may lie nearer one edge or both than is given.", "The remaining notes are on the crystal's structure and ground state.", "The gap in r²SCAN is typically 20 to 30% too narrow, by our tests."], "caution": "Some of these results are doubtful; see the notes after them.", "values": {"host_band_gap_eV": 5.83, "stable_charges": [1, 0, -1], "transition_levels": [{"charges": "+1/0", "above_valence_band_eV": 2.99, "below_conduction_band_eV": 2.83}, {"charges": "0/-1", "above_valence_band_eV": 3.69, "below_conduction_band_eV": 2.14}]}, "structure": {"cell": {"a": 6.825, "b": 10.39, "c": 6.044}, "sites": [["Mg", "4c", 0, 0.0601, 0.25], ["Se", "8d", 0.1329, 0.3456, 0.0304], ["O", "4c", 0, 0.4315, 0.25], ["O", "8d", 0.1576, 0.0679, 0.5477], ["O", "8d", 0.1912, 0.2086, 0.1572]], "relaxed_in": "r²SCAN", "starting_structure": "a calculated one from the Materials Project"}, "ground_state": {"method": "r²SCAN", "program": "our DFT code", "energy_above_hull_meV_per_atom": 0, "magnetic_order": "none"}, "notes_on_the_results": {"notes": ["VASP then ran DD-RSH-CAM on three of the defect's structures and on the perfect cell, with the atoms held. Those are the states that were stable in r²SCAN or might become so, and the hybrid hasn't tested any other charge. The valence-band top is the perfect cell's highest level, moved by r²SCAN's step from its k-point to the true top, and the gap of 5.8 eV is DD-RSH-CAM's by our DFT code. DD-RSH-CAM's share of exact exchange falls from 100% at short range to 29% at long range, which is the inverse of the crystal's electronic permittivity, and is half way between at 0.4 Å.", "As the Fermi level rises through the gap, the defect's charge goes from +1 to 0, then −1. (+1/0) lies 2.99 eV above the valence-band top and 2.83 eV below the conduction-band bottom. (0/−1) lies 3.69 eV above the valence-band top and 2.14 eV below the conduction-band bottom.", "Counting from the valence-band top, the study from r²SCAN's energies, in HSE06's gap of 4.4 eV, has (+1/0) at 2.15 eV; (0/−1) at 2.69 eV. That puts (+1/0) 2.25 eV and (0/−1) 1.71 eV below HSE06's conduction-band bottom.", "At a charge of +1, it has 1 Se at 1.90 Å and 1 Mg at 2.16 Å, where O had 1 Se at 1.67 Å and 1 Mg at 2.10 Å. At a charge of 0, with one unpaired electron and 63% of the atoms' spin on one Se, it has 1 Mg at 1.96 Å and 1 Se at 2.32 Å, where O had 1 Se at 1.67 Å and 1 Mg at 2.10 Å (of which 1 Se is now 2.42 Å away), and lies 0.4 Å off the site. At a charge of −1, it has 1 Mg at 1.96 Å and 1 Se at 2.13 Å, where O had 1 Se at 1.67 Å and 1 Mg at 2.10 Å (of which 1 Se is now 2.79 Å away), and lies 0.6 Å off the site.", "At a charge of +1, DD-RSH-CAM leaves a force of 1.2 eV/Å, net of any in the perfect cell, on an atom, so that state might gain up to some tenths of an eV by relaxing."]}, "run_times": {"this_property": ["Our DFT code, r²SCAN DFPT permittivity and Born charges with their ground state (32 atoms, 24 k-points, further k-points of its own for the field's response): 32 s on 16 vCPUs (AMD EPYC).", "Our DFT code, RPA@r²SCAN dielectric matrix at one q-point with its ground state (32 atoms, 2 k-points, 1,788 empty bands, 150 eV screening cutoff): 86 s on 16 vCPUs (AMD EPYC).", "Our DFT code, DD-RSH-CAM single point (32 atoms, 18 k-points): 2.7 min on 16 vCPUs (AMD EPYC).", "Our DFT code, DD-RSH-CAM's screened stand-in single point with band energies (32 atoms, 18 k-points, bands at 1 k-point): 2.6 min on 16 vCPUs (AMD EPYC).", "Our DFT code, r²SCAN single point (32 atoms, 24 k-points): 16 s on 4 vCPUs (AMD EPYC).", "Our DFT code, HSE06 single point with band energies (32 atoms, 18 k-points, bands at 1 k-point): 92 s on 16 vCPUs (AMD EPYC).", "Our DFT code, r²SCAN single point with band energies (32 atoms, 75 k-points, bands at 4 k-points): 11 s on 16 vCPUs (AMD EPYC).", "Our DFT code, r²SCAN DFPT Γ-point phonons, permittivity and Born charges with their ground state (32 atoms, 24 k-points, further k-points of its own for the field's response): 2.1 min on 16 vCPUs (AMD EPYC).", "pydefect, finite-size charge corrections, 13 runs: 2 to 3 s each on 4 vCPUs, summing to 35 s.", "Its runs, timed or not, include those on the perfect crystal, and the semilocal search for the defect's structures."]}}